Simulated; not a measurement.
{"formula": "VOF3", "space_group": "P2_1/c", "property": "band gap", "method": {"name": "HSE06, without phonons or spin–orbit coupling, but for the values that name the coupling", "program": "dft", "known_error": "In our tests on 35 oxides of early transition metals to which it gave over 4 eV, HSE06's gap was always wider than the measured one, mostly an edge of absorption, by 1.0 eV on average."}, "notes": ["HSE06's band edges were sought on its k-mesh, at points where the ground state's bands lie at or near their edges, and where its own levels pointed to a narrower gap. So a place that symmetry doesn't fix is usually taken from those bands, and is only rough.", "Coordinates of k are in the reciprocal axes of the conventional cell."], "structure": {"cell": {"a": 5.484, "b": 4.991, "c": 9.255, "beta": 91.19}, "sites": [["V", "4e", 0.1745, 0.0836, 0.3758], ["O", "4e", 0.3029, 0.1664, 0.9406], ["F", "4e", 0.0478, 0.2066, 0.2102], ["F", "4e", 0.1537, 0.6365, 0.0458], ["F", "4e", 0.4105, 0.6105, 0.8146]], "relaxed_in": "r²SCAN+rVV10", "starting_structure": "a measured one from the Crystallography Open Database"}, "values": {"band_gap_eV": 5.4, "gap_type": "indirect", "valence_top_at": "near k = (0.5, 0.39, 0)", "conduction_bottom_at": "zone-boundary point k = (0.5, 0, 0)", "least_direct_gap_eV": 5.43, "least_direct_gap_at": "near k = (0.24, 0, −0.32)", "band_gap_with_spin_orbit_eV": 5.4}, "ground_state": {"method": "r²SCAN+rVV10", "program": "dft", "energy_above_hull_meV_per_atom": 0, "band_gap_eV": 3.79, "magnetic_order": "none"}, "notes_on_the_results": {"notes": ["Spin–orbit coupling doesn't change the gap in r²SCAN on this structure, and so is taken not to change HSE06's."]}, "run_times": {"this_property": ["HSE06 single point with band energies (20 atoms, 24 k-points, bands at 5 k-points): 1.7 min on 16 vCPUs (AMD EPYC).", "r²SCAN single point (20 atoms, 36 k-points): 8 s on 4 vCPUs (AMD EPYC).", "r²SCAN single point (20 atoms, 150 k-points): 10 s on 16 vCPUs (AMD EPYC).", "r²SCAN single point with band energies, 2 runs (20 atoms, 36 k-points): 10 s (bands at 46 k-points) and 15 s (bands at 93 k-points) on 16 vCPUs (AMD EPYC).", "r²SCAN+SOC single point with band energies (20 atoms, 36 k-points, with a search for the band edges): 9.9 min on 16 vCPUs (AMD EPYC).", "Together these used 3.3 vCPU-hours.", "Of these, the runs added for a study of the band edges with spin–orbit coupling used 2.8 vCPU-hours."]}}